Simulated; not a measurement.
{"material": "I4₁md NbP(001) on Pm-3n Mo₃Ga(100)", "family": "joints between two conductors", "design": {"substrate": "Mo3Ga", "film": "NbP", "fit": 1}, "method": "One abrupt interface between two stoichiometric slabs in vacuum, at 0 K, with the film strained to the substrate. Indices are on the axes of each space group's standard setting. Each crystal was relaxed beforehand in r²SCAN+rVV10 in VASP. The learned potential PET-MAD ranked its faces and endings, and with D3 chose the arrangement, and but for magnetic metals and some other magnets set the film's thinning and inner displacements and each slab's far face, which DFT holds as they are. On earlier builds of our DFT code (PAW, 480 eV, dipole correction), r²SCAN+rVV10 first relaxed up to 6 Å on each side of the interface, and the same atoms of each slab alone, for up to three pairs of endings. The reported pair is the one that then had the highest work of separation less the cost of its two cuts, which is the potential's less what the bare slabs gain in DFT. The (001) of NbP is cut with its metal outermost. Wherever its bare slab's outer plane isn't yet wholly of P, the method starts that slab again with its outer bilayer slid and turned over, so that each Nb lies over an atom of P in the next bilayer, and each P over one of Nb. The film is then joined to the substrate again. PET-MAD, with D3, tries 48 placings of the two relaxed slabs as rigid bodies, and r²SCAN+rVV10 relaxes the best. That cell ends 0.10 J/m² above the first, so the first is reported. In the reported joined cell, NbP's outer plane is still wholly of Nb. The other bare slab is the search's own, and may not be its lowest.", "check_against_measurements": {"summary": "The works were compared with published values for 30 pairs. The 6 pairs of solid elements, whose values rest on estimated surface energies, were 0.27 J/m² off (root mean square), but the 24 of a metal on a carbide, nitride or boride, mostly measured as liquid drops and then raised by 28% (the median by which the solid metals' calculated surface energies exceed their liquids' measured surface tensions), were 1.3 J/m² too high on average, and their differences hardly beat predicting none (1.15 against 1.26 J/m²). The work functions of 41 faces, nearly all of elements, were 0.31 eV off, and 0.11 eV too low on average. Works between other compounds, and the distance, are unchecked. About a fifth of the library was added after this comparison: most of its magnets, ordered alloys and semimetals, every crystal of over 24 atoms, and those with Pr, Nd or a noble gas.", "properties": {"work of separation": {"bar": "missed, with an error in a change of 1.18 J/m², against a bar of 0.45 and 1.44 for predicting no change", "least_change_taken_as_resolved": "1.45 J/m²"}, "contact potential": {"bar": "missed, with an error in a change of 0.41 eV, against a bar of 0.30 and 0.82 for predicting no change", "least_change_taken_as_resolved": "0.45 eV"}}}, "warnings": ["Nothing tests how far the two crystals would react in time, or whether this interface could be grown. Other faces, endings or oxygen contents can give very different values."], "caution": "Some of these results are doubtful; see the notes after them.", "substrate": {"formula": "Mo3Ga", "space_group": "Pm-3n", "lattice_lengths_A": [4.935, 4.935, 4.935], "face": "(100)", "cells_in_the_ending": 1, "outer_planes_before_relaxing": "Mo, Mo₂Ga at 1.2 Å, Mo at 2.5 Å", "on_the_relaxed_bare_face": "each element's outermost atom lies at a depth of 0.0 Å for Mo and 0.9 Å for Ga", "bare_work_function_eV": 4.2}, "film": {"formula": "NbP", "space_group": "I4_1md", "lattice_lengths_A": [3.334, 3.334, 11.399], "face": "(001)", "cells_in_the_ending": 1, "outer_planes_before_relaxing": "Nb, P at 0.9 Å, Nb at 2.8 Å", "on_the_relaxed_bare_face": "each element's outermost atom lies at a depth of 0.0 Å for P and 0.7 Å for Nb", "note": "The lattice lengths are the unstrained crystal's, and the bare levels the strained film's.", "bare_work_function_eV": 4.57}, "fit": "2 cells of NbP(001) on 1 of Mo₃Ga(100), with [110] along [010], in 24.4 Å² and 40 atoms; the film is strained by +4.7% and +4.7% in the plane and −3.7% along its normal", "values": {"work_of_separation_J_per_m2": 3.4, "shortest_distance_across_A": null, "contact_potential_eV": 0.36}, "standard_errors": {}, "definitions": {"work_of_separation_J_per_m2": "The energy to part the interface into two relaxed slabs, with the film still strained.", "shortest_distance_across_A": "The shortest distance between an atom of the substrate and one of the film.", "contact_potential_eV": "The film's work function less the substrate's, on the bare faces that join."}, "search": ["the learned potential PET-MAD, with D3's dispersion, relaxed 32 placings of 2 pairs of endings, and has a work of separation of 4.88 J/m² for this one, against its own bare slabs", "Mo₃Ga ends, before relaxing and in one cell of its face, in Mo, Mo₂Ga at 1.2 Å, Mo at 2.5 Å", "NbP ends, before relaxing and in one cell of its face, in Nb, P at 0.9 Å, Nb at 2.8 Å"], "other_endings": ["ranked 0.19 J/m² behind, before the first pair was started again, was the pair with Mo₃Ga ending in Mo₂Ga, Mo at 1.2 Å, Mo₂Ga at 2.5 Å", "only the first pair of endings was started again, so the others' values aren't given"], "bonding": null, "structure": {"cell_A": [[4.935, 0.0, 0.0], [0.0, 4.935, 0.0], [0.0, 0.0, 38.4]], "symbols": "Mo Mo Ga Mo Mo Mo Ga Mo Mo Mo Ga Mo Mo Mo Ga Mo Mo Mo Ga Mo P Nb P Nb P Nb P Nb P Nb P Nb P Nb P Nb P Nb P Nb", "substrate_atoms": 20, "positions_from_the_learned_potential_A": [[1.23, 4.93, 7.36], [3.71, 0.0, 7.36], [2.46, 2.47, 7.01], [4.93, 2.46, 8.22], [2.47, 1.24, 9.55], [2.47, 3.69, 9.55], [0.0, 4.93, 9.65], [4.93, 2.47, 10.77], [1.23, 0.0, 12.02], [3.7, 0.0, 12.02], [2.47, 2.47, 12.02], [0.0, 2.47, 13.23], [2.47, 1.24, 14.47], [2.47, 3.7, 14.47], [0.0, 0.0, 14.48], [4.93, 2.47, 15.68], [1.22, 0.01, 16.94], [3.71, 0.01, 16.95], [2.47, 2.48, 16.91], [4.93, 2.42, 18.11], [2.48, 4.75, 31.39], [2.48, 2.29, 30.61], [3.71, 1.05, 28.7], [3.71, 3.52, 27.79], [2.48, 2.29, 25.94], [2.47, 4.75, 25.07], [1.24, 1.05, 23.2], [1.24, 3.52, 22.33], [2.48, 4.74, 20.45], [2.47, 2.25, 19.6], [0.01, 2.28, 31.39], [0.01, 4.76, 30.61], [1.25, 3.52, 28.7], [1.24, 1.05, 27.79], [0.01, 4.75, 25.94], [0.01, 2.29, 25.07], [3.71, 3.52, 23.21], [3.7, 1.05, 22.33], [0.01, 2.29, 20.51], [0.01, 4.77, 19.68]], "relaxed_positions_A": [[1.23, 4.93, 7.36], [3.71, 0.0, 7.36], [2.46, 2.47, 7.01], [4.93, 2.46, 8.22], [2.47, 1.24, 9.55], [2.47, 3.69, 9.55], [0.0, 4.93, 9.65], [4.93, 2.47, 10.77], [1.23, 0.0, 12.02], [3.7, 0.0, 12.02], [2.47, 2.47, 12.02], [-0.0, 2.47, 13.25], [2.47, 1.25, 14.48], [2.46, 3.71, 14.47], [-0.0, 0.02, 14.5], [4.94, 2.5, 15.68], [1.24, 0.05, 16.96], [3.69, 0.04, 16.97], [2.47, 2.5, 16.93], [4.93, 2.43, 18.12], [2.48, 4.67, 31.47], [2.48, 2.2, 30.69], [3.71, 0.97, 28.78], [3.71, 3.43, 27.88], [2.48, 2.2, 26.03], [2.47, 4.67, 25.15], [1.24, 0.97, 23.27], [1.24, 3.43, 22.39], [2.49, 4.64, 20.48], [2.47, 2.11, 19.61], [0.01, 2.2, 31.47], [0.01, 4.67, 30.69], [1.25, 3.43, 28.78], [1.25, 0.97, 27.88], [0.01, 4.67, 26.03], [0.01, 2.2, 25.15], [3.71, 3.43, 23.28], [3.7, 0.96, 22.38], [0.03, 2.19, 20.55], [0.03, 4.67, 19.7]], "largest_force_eV_per_A": 0.072}, "notes_on_the_results": {"warnings": ["Alone, the slab of NbP has rearranged, moving an atom of Nb by 2.0 Å. Its bare levels are that slab's, and the work is measured against it.", "The new slab is one more start, and not a search of the face's reconstructions, and the second joined cell is one more placing. A lower joined cell would have a higher work, and could have another line-up and dipole. The comparison with measurements had each search's own bare slabs and joined cell, so it doesn't test a work that is found this way.", "The pairs of endings were ranked before this one was started again, and another could come first if it were too. The standard errors don't allow for that.", "The two joined cells are within 0.15 J/m² of each other, so either may form."], "why_null": "Values of shortest_distance_across_A and bonding that aren't known to be sound are left out."}, "run_times": ["structure search with the learned potential PET-MAD and D3 (40 atoms): 117 s on 16 vCPUs (Intel Xeon).", "r²SCAN+rVV10 relaxation of a slab in our DFT code, 5 runs (20 to 40 atoms): 32 to 146 s each on 16 vCPUs (Intel Xeon).", "r²SCAN+rVV10 single point of a slab in our DFT code, 5 runs (20 to 40 atoms): 31 to 155 s each on 16 vCPUs (Intel Xeon).", "r²SCAN+rVV10 single point of a slab in our DFT code, 2 runs (40 atoms): 60 to 135 s each on 16 vCPUs (AMD EPYC, Intel Xeon).", "r²SCAN+rVV10 single point of a slab in our DFT code, 3 runs (20 atoms): 27 to 51 s each on 8 vCPUs (AMD EPYC).", "r²SCAN+rVV10 relaxation of a slab in our DFT code, 2 runs (20 to 40 atoms): 32 to 194 s each on 8 vCPUs (AMD EPYC, Intel Xeon).", "search of a film's placings with the learned potential PET-MAD and D3 (40 atoms): 32 s on 16 vCPUs (Intel Xeon)."]}